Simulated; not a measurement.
{"material": "amorphous NbTaO₅ on GaN", "family": "amorphous insulators on GaN and silicon carbide", "design": {"channel": "GaN", "host": "Nb", "guest": "Ta", "share": 0.5, "nitrogen": 0}, "what": "one periodic stack of amorphous NbTaO₅ and GaN(0001), with two interfaces", "formula": "Ga120Nb15Ta15H18N120O84", "method": "Quenched from the melt with the learned potential PET-MAD, and partly relaxed in r²SCAN with the channel's inner planes held. The barriers use this stack's line-up, HSE06 edges for the channel, and dielectric-dependent PBE0 edges for the vibrating glass. The channel is two mirrored halves, whose backs are capped with hydrogen and face each other across a gap.", "check_against_measurements": {"summary": "Barriers for holes were compared with 18 photoemission values from three groups, mostly of simple oxides on GaN. A change of insulator within one group's values was 0.63 eV off, against 1.03 eV for predicting no change, but among the metal oxides alone it was hardly better than predicting no change. Barriers for electrons failed the same check (1.6 eV off, no better than no change), and oxynitrides, the interface's own dipole and the other properties are unchecked.", "properties": {"barrier for holes": {"bar": "missed, with an error in a change of 0.63 eV, where 0.5 was allowed and predicting no change gives 1.03", "least_change_taken_as_resolved": "0.65 eV"}}, "failed": {"barrier for electrons": "an error in a change of 1.63 eV, against a bar of 0.50 and 1.60 for predicting no change"}}, "known_limit": "Against 12 measured cases on GaN and SiC, ten of this method's conduction edges were within about 0.8 eV, as often high as low. MgO's was about 3 eV too low, and that of an oxide of Al and Ti 1.5 eV too high. So a change in the barrier for electrons between insulators was no better than predicting none.", "caveats": ["By our own rule, a cell is partly crystallised if its cations' strongest Bragg peak is over half a perfect crystal's. Glassy ones have 0.15 to 0.4 of it, and some lie between.", "The hybrid's gaps of these glasses can miss those of real films by about 2 eV either way. Silica's is 9.9 eV against a measured 8.9 (Afanas'ev and Stesmans, 2000), and MgO's barriers on GaN are 2.3 eV for holes and 0.1 for electrons, against a measured 1.2 and 2.8 (Supardan and colleagues, 2019)."], "against_photoemission": "This very pair wasn't compared. In the check's Ta₂O₅ on GaN, the insulator's conduction edge over the channel's valence edge is 0.78 eV above one group's measured value, and the barrier for holes is 0.44 eV above one group's measured value. This design may miss by another amount.", "quench_ps": 13.8, "partly_crystallised": false, "strongest_bragg_peak_of_the_cations": 0.326, "barriers_ev": {"electrons": 0.963, "holes": 0.972}, "r2scan_gap_at_one_k_point_ev": 2.43, "largest_force_left_ev_angstrom": 0.11, "structure_from_learned_potential": {"lattice_angstrom": [[9.567, 5.524, 0.0], [-9.567, 5.524, 0.0], [0.0, 0.0, 48.338]], "sites_fractional": [["Ga", 0.0011, 0.5039, 0.5795], ["Ga", 0.1659, 0.8371, 0.5797], ["Ga", 0.9964, 0.9977, 0.5779], ["Ga", 0.1666, 0.3397, 0.5775], ["Ga", 0.3355, 0.6759, 0.5813], ["Ga", 0.3314, 0.1716, 0.5814], ["Ga", 0.5005, 0.5026, 0.5814], ["Ga", 0.6666, 0.8421, 0.5819], ["Ga", 0.5007, 0.0076, 0.5796], ["Ga", 0.6675, 0.338, 0.5801], ["Ga", 0.8334, 0.6703, 0.5799], ["Ga", 0.8348, 0.171, 0.5811], ["N", 0.1689, 0.6708, 0.567], ["N", 0.3317, 0.0057, 0.5678], ["N", 0.1637, 0.1684, 0.567], ["N", 0.3371, 0.5087, 0.5676], ["N", 0.502, 0.8396, 0.5671], ["N", 0.4981, 0.335, 0.5673], ["N", 0.6664, 0.6738, 0.5688], ["N", 0.8309, 0.0034, 0.5668], ["N", 0.67, 0.1726, 0.5675], ["N", 0.8341, 0.5037, 0.5666], ["N", 0.999, 0.8336, 0.5658], ["N", 0.9982, 0.3368, 0.5669], ["Ga", 0.1674, 0.6671, 0.5268], ["Ga", 0.333, 0.0009, 0.527], ["Ga", 0.1667, 0.1664, 0.5265], ["Ga", 0.335, 0.5023, 0.5269], ["Ga", 0.5005, 0.8338, 0.5269], ["Ga", 0.4996, 0.3334, 0.527], ["Ga", 0.6668, 0.6681, 0.5274], ["Ga", 0.832, 0.0001, 0.5266], ["Ga", 0.6675, 0.1677, 0.5269], ["Ga", 0.8334, 0.5003, 0.5266], ["Ga", 0.9998, 0.8327, 0.5261], ["Ga", 0.9989, 0.3334, 0.5264], ["N", 0.0, 0.5, 0.5135], ["N", 0.1667, 0.8333, 0.5135], ["N", 0.0, 0.0, 0.5135], ["N", 0.1667, 0.3333, 0.5135], ["N", 0.3333, 0.6667, 0.5135], ["N", 0.3333, 0.1667, 0.5135], ["N", 0.5, 0.5, 0.5135], ["N", 0.6667, 0.8333, 0.5135], ["N", 0.5, 0.0, 0.5135], ["N", 0.6667, 0.3333, 0.5135], ["N", 0.8333, 0.6667, 0.5135], ["N", 0.8333, 0.1667, 0.5135], ["Ga", 0.0, 0.5, 0.473], ["Ga", 0.1667, 0.8333, 0.473], ["Ga", 0.0, 0.0, 0.473], ["Ga", 0.1667, 0.3333, 0.473], ["Ga", 0.3333, 0.6667, 0.473], ["Ga", 0.3333, 0.1667, 0.473], ["Ga", 0.5, 0.5, 0.473], ["Ga", 0.6667, 0.8333, 0.473], ["Ga", 0.5, 0.0, 0.473], ["Ga", 0.6667, 0.3333, 0.473], ["Ga", 0.8333, 0.6667, 0.473], ["Ga", 0.8333, 0.1667, 0.473], ["N", 0.1667, 0.6667, 0.4597], ["N", 0.3333, 1.0, 0.4597], ["N", 0.1667, 0.1667, 0.4597], ["N", 0.3333, 0.5, 0.4597], ["N", 0.5, 0.8333, 0.4597], ["N", 0.5, 0.3333, 0.4597], ["N", 0.6667, 0.6667, 0.4597], ["N", 0.8333, 1.0, 0.4597], ["N", 0.6667, 0.1667, 0.4597], ["N", 0.8333, 0.5, 0.4597], ["N", 0.0, 0.8333, 0.4597], ["N", 1.0, 0.3333, 0.4597], ["Ga", 0.1667, 0.6667, 0.4193], ["Ga", 0.3333, 1.0, 0.4193], ["Ga", 0.1667, 0.1667, 0.4193], ["Ga", 0.3333, 0.5, 0.4193], ["Ga", 0.5, 0.8333, 0.4193], ["Ga", 0.5, 0.3333, 0.4193], ["Ga", 0.6667, 0.6667, 0.4193], ["Ga", 0.8333, 1.0, 0.4193], ["Ga", 0.6667, 0.1667, 0.4193], ["Ga", 0.8333, 0.5, 0.4193], ["Ga", 0.0, 0.8333, 0.4193], ["Ga", 1.0, 0.3333, 0.4193], ["N", 0.0, 0.5, 0.406], ["N", 0.1667, 0.8333, 0.406], ["N", 0.0, 0.0, 0.406], ["N", 0.1667, 0.3333, 0.406], ["N", 0.3333, 0.6667, 0.406], ["N", 0.3333, 0.1667, 0.406], ["N", 0.5, 0.5, 0.406], ["N", 0.6667, 0.8333, 0.406], ["N", 0.5, 0.0, 0.406], ["N", 0.6667, 0.3333, 0.406], ["N", 0.8333, 0.6667, 0.406], ["N", 0.8333, 0.1667, 0.406], ["Ga", 0.0, 0.5, 0.3655], ["Ga", 0.1667, 0.8333, 0.3655], ["Ga", 0.0, 0.0, 0.3655], ["Ga", 0.1667, 0.3333, 0.3655], ["Ga", 0.3333, 0.6667, 0.3655], ["Ga", 0.3333, 0.1667, 0.3655], ["Ga", 0.5, 0.5, 0.3655], ["Ga", 0.6667, 0.8333, 0.3655], ["Ga", 0.5, 0.0, 0.3655], ["Ga", 0.6667, 0.3333, 0.3655], ["Ga", 0.8333, 0.6667, 0.3655], ["Ga", 0.8333, 0.1667, 0.3655], ["N", 0.1667, 0.6667, 0.3523], ["N", 0.3333, 1.0, 0.3523], ["N", 0.1667, 0.1667, 0.3523], ["N", 0.3333, 0.5, 0.3523], ["N", 0.5, 0.8333, 0.3523], ["N", 0.5, 0.3333, 0.3523], ["N", 0.6667, 0.6667, 0.3523], ["N", 0.8333, 1.0, 0.3523], ["N", 0.6667, 0.1667, 0.3523], ["N", 0.8333, 0.5, 0.3523], ["N", 0.0, 0.8333, 0.3523], ["N", 1.0, 0.3333, 0.3523], ["H", 0.3333, 1.0, 0.3312], ["H", 0.1667, 0.1667, 0.3312], ["H", 0.3333, 0.5, 0.3312], ["H", 0.5, 0.8333, 0.3312], ["H", 0.6667, 0.6667, 0.3312], ["H", 0.6667, 0.1667, 0.3312], ["H", 0.8333, 0.5, 0.3312], ["H", 0.0, 0.8333, 0.3312], ["H", 1.0, 0.3333, 0.3312], ["Ga", 0.0034, 0.5009, 0.0005], ["Ga", 0.1686, 0.8336, 0.0025], ["Ga", 0.0004, 0.9977, 0.0022], ["Ga", 0.1749, 0.3364, 0.9986], ["Ga", 0.3373, 0.6662, 0.0011], ["Ga", 0.3319, 0.1662, 0.0004], ["Ga", 0.5048, 0.5019, 0.9989], ["Ga", 0.67, 0.8333, 0.9984], ["Ga", 0.5013, 0.0003, 0.0006], ["Ga", 0.6712, 0.3297, 0.0001], ["Ga", 0.8355, 0.6677, 0.9998], ["Ga", 0.8324, 0.1635, 0.001], ["N", 0.1701, 0.6667, 0.0138], ["N", 0.3357, 0.0017, 0.0136], ["N", 0.1659, 0.1675, 0.0138], ["N", 0.3385, 0.4994, 0.0138], ["N", 0.5042, 0.8349, 0.0127], ["N", 0.5039, 0.3336, 0.0119], ["N", 0.6691, 0.6672, 0.013], ["N", 0.8334, 0.9984, 0.014], ["N", 0.6677, 0.164, 0.0147], ["N", 0.8356, 0.5005, 0.0127], ["N", 0.0, 0.8308, 0.0146], ["N", 0.0033, 0.3323, 0.0118], ["Ga", 0.1674, 0.6665, 0.054], ["Ga", 0.3342, 0.0008, 0.0539], ["Ga", 0.1666, 0.1673, 0.0538], ["Ga", 0.3341, 0.4994, 0.0537], ["Ga", 0.5014, 0.8338, 0.0533], ["Ga", 0.5009, 0.3339, 0.053], ["Ga", 0.6668, 0.667, 0.0533], ["Ga", 0.8327, 0.9993, 0.0539], ["Ga", 0.6668, 0.1661, 0.0542], ["Ga", 0.8336, 0.5003, 0.0534], ["Ga", 0.9993, 0.8326, 0.0543], ["Ga", 0.0009, 0.3329, 0.0531], ["N", 0.0, 0.5, 0.067], ["N", 0.1667, 0.8333, 0.067], ["N", 0.0, 0.0, 0.067], ["N", 0.1667, 0.3333, 0.067], ["N", 0.3333, 0.6667, 0.067], ["N", 0.3333, 0.1667, 0.067], ["N", 0.5, 0.5, 0.067], ["N", 0.6667, 0.8333, 0.067], ["N", 0.5, 0.0, 0.067], ["N", 0.6667, 0.3333, 0.067], ["N", 0.8333, 0.6667, 0.067], ["N", 0.8333, 0.1667, 0.067], ["Ga", 0.0, 0.5, 0.1075], ["Ga", 0.1667, 0.8333, 0.1075], ["Ga", 0.0, 0.0, 0.1075], ["Ga", 0.1667, 0.3333, 0.1075], ["Ga", 0.3333, 0.6667, 0.1075], ["Ga", 0.3333, 0.1667, 0.1075], ["Ga", 0.5, 0.5, 0.1075], ["Ga", 0.6667, 0.8333, 0.1075], ["Ga", 0.5, 0.0, 0.1075], ["Ga", 0.6667, 0.3333, 0.1075], ["Ga", 0.8333, 0.6667, 0.1075], ["Ga", 0.8333, 0.1667, 0.1075], ["N", 0.1667, 0.6667, 0.1207], ["N", 0.3333, 1.0, 0.1207], ["N", 0.1667, 0.1667, 0.1207], ["N", 0.3333, 0.5, 0.1207], ["N", 0.5, 0.8333, 0.1207], ["N", 0.5, 0.3333, 0.1207], ["N", 0.6667, 0.6667, 0.1207], ["N", 0.8333, 1.0, 0.1207], ["N", 0.6667, 0.1667, 0.1207], ["N", 0.8333, 0.5, 0.1207], ["N", 0.0, 0.8333, 0.1207], ["N", 1.0, 0.3333, 0.1207], ["Ga", 0.1667, 0.6667, 0.1612], ["Ga", 0.3333, 1.0, 0.1612], ["Ga", 0.1667, 0.1667, 0.1612], ["Ga", 0.3333, 0.5, 0.1612], ["Ga", 0.5, 0.8333, 0.1612], ["Ga", 0.5, 0.3333, 0.1612], ["Ga", 0.6667, 0.6667, 0.1612], ["Ga", 0.8333, 1.0, 0.1612], ["Ga", 0.6667, 0.1667, 0.1612], ["Ga", 0.8333, 0.5, 0.1612], ["Ga", 0.0, 0.8333, 0.1612], ["Ga", 1.0, 0.3333, 0.1612], ["N", 0.0, 0.5, 0.1744], ["N", 0.1667, 0.8333, 0.1744], ["N", 0.0, 0.0, 0.1744], ["N", 0.1667, 0.3333, 0.1744], ["N", 0.3333, 0.6667, 0.1744], ["N", 0.3333, 0.1667, 0.1744], ["N", 0.5, 0.5, 0.1744], ["N", 0.6667, 0.8333, 0.1744], ["N", 0.5, 0.0, 0.1744], ["N", 0.6667, 0.3333, 0.1744], ["N", 0.8333, 0.6667, 0.1744], ["N", 0.8333, 0.1667, 0.1744], ["Ga", 0.0, 0.5, 0.2149], ["Ga", 0.1667, 0.8333, 0.2149], ["Ga", 0.0, 0.0, 0.2149], ["Ga", 0.1667, 0.3333, 0.2149], ["Ga", 0.3333, 0.6667, 0.2149], ["Ga", 0.3333, 0.1667, 0.2149], ["Ga", 0.5, 0.5, 0.2149], ["Ga", 0.6667, 0.8333, 0.2149], ["Ga", 0.5, 0.0, 0.2149], ["Ga", 0.6667, 0.3333, 0.2149], ["Ga", 0.8333, 0.6667, 0.2149], ["Ga", 0.8333, 0.1667, 0.2149], ["N", 0.1667, 0.6667, 0.2282], ["N", 0.3333, 1.0, 0.2282], ["N", 0.1667, 0.1667, 0.2282], ["N", 0.3333, 0.5, 0.2282], ["N", 0.5, 0.8333, 0.2282], ["N", 0.5, 0.3333, 0.2282], ["N", 0.6667, 0.6667, 0.2282], ["N", 0.8333, 1.0, 0.2282], ["N", 0.6667, 0.1667, 0.2282], ["N", 0.8333, 0.5, 0.2282], ["N", 0.0, 0.8333, 0.2282], ["N", 1.0, 0.3333, 0.2282], ["H", 0.3333, 1.0, 0.2493], ["H", 0.1667, 0.1667, 0.2493], ["H", 0.3333, 0.5, 0.2493], ["H", 0.5, 0.8333, 0.2493], ["H", 0.6667, 0.6667, 0.2493], ["H", 0.6667, 0.1667, 0.2493], ["H", 0.8333, 0.5, 0.2493], ["H", 0.0, 0.8333, 0.2493], ["H", 1.0, 0.3333, 0.2493], ["O", 0.5279, 0.6556, 0.917], ["Ta", 0.2477, 0.6821, 0.7306], ["Nb", 0.4982, 0.8743, 0.6395], ["O", 0.2207, 0.5619, 0.9154], ["Ta", 0.8778, 0.0268, 0.6389], ["O", 0.0365, 0.6162, 0.7263], ["O", 0.3006, 0.1708, 0.9636], ["O", 0.494, 0.9884, 0.6717], ["O", 0.9207, 0.9437, 0.7483], ["O", 0.6982, 0.9234, 0.8555], ["O", 0.9045, 0.4185, 0.9073], ["O", 0.2856, 0.8471, 0.7103], ["O", 0.3991, 0.0452, 0.7485], ["O", 0.6974, 0.7338, 0.7845], ["O", 0.0806, 0.7058, 0.6723], ["O", 0.013, 0.5225, 0.6179], ["O", 0.6667, 0.883, 0.6222], ["O", 0.2977, 0.5769, 0.7104], ["Ta", 0.6497, 0.0462, 0.8738], ["O", 0.349, 0.0458, 0.8031], ["O", 0.308, 0.3722, 0.914], ["O", 0.5104, 0.4899, 0.6193], ["O", 0.4909, 0.4853, 0.716], ["Ta", 0.0542, 0.5535, 0.9259], ["Nb", 0.2369, 0.2822, 0.6405], ["O", 0.332, 0.4259, 0.6668], ["O", 0.2693, 0.0524, 0.8631], ["Nb", 0.5605, 0.3679, 0.7129], ["Nb", 0.4438, 0.1408, 0.8839], ["O", 0.6708, 0.3604, 0.6177], ["O", 0.9465, 0.6682, 0.7794], ["Nb", 0.5434, 0.5234, 0.7979], ["O", 0.0615, 0.1508, 0.6552], ["O", 0.8371, 0.7617, 0.8338], ["O", 0.9704, 0.2059, 0.7664], ["O", 0.3503, 0.6522, 0.964], ["Nb", 0.3728, 0.1638, 0.7712], ["O", 0.508, 0.0234, 0.9041], ["Ta", 0.6842, 0.654, 0.9337], ["O", 0.6837, 0.0062, 0.762], ["Nb", 0.5605, 0.7852, 0.7687], ["O", 0.8358, 0.6781, 0.9608], ["O", 0.803, 0.1239, 0.9627], ["O", 0.8532, 0.5362, 0.8575], ["Ta", 0.979, 0.5223, 0.7728], ["O", 0.0203, 0.1521, 0.9259], ["Ta", 0.2012, 0.9808, 0.8279], ["O", 0.0199, 0.5137, 0.9626], ["Ta", 0.001, 0.662, 0.636], ["O", 0.856, 0.1596, 0.6193], ["O", 0.5505, 0.6177, 0.8294], ["Ta", 0.8467, 0.0045, 0.9381], ["O", 0.4053, 0.17, 0.7014], ["O", 0.0903, 0.7889, 0.8279], ["O", 0.5276, 0.5295, 0.9601], ["O", 0.7119, 0.515, 0.806], ["Nb", 0.0014, 0.0679, 0.7776], ["O", 0.9496, 0.9515, 0.615], ["O", 0.3603, 0.1826, 0.9112], ["O", 0.5295, 0.3145, 0.7502], ["O", 0.5044, 0.0155, 0.6173], ["Nb", 0.8914, 0.6265, 0.8213], ["O", 0.1053, 0.0594, 0.813], ["Nb", 0.6499, 0.4801, 0.6414], ["O", 0.5047, 0.0372, 0.8541], ["O", 0.6235, 0.6229, 0.668], ["O", 0.5534, 0.8371, 0.8042], ["O", 0.4129, 0.7956, 0.7503], ["Ta", 0.9266, 0.6406, 0.6989], ["O", 0.4662, 0.747, 0.6711], ["O", 0.1311, 0.8202, 0.6172], ["O", 0.7567, 0.4914, 0.7144], ["Ta", 0.7864, 0.1651, 0.7427], ["O", 0.8525, 0.9872, 0.8044], ["O", 0.5041, 0.0174, 0.9622], ["O", 0.8428, 0.3514, 0.7559], ["O", 0.2208, 0.361, 0.961], ["O", 0.9578, 0.4897, 0.8103], ["Nb", 0.0264, 0.8436, 0.9396], ["O", 0.1666, 0.5819, 0.7652], ["O", 0.3616, 0.728, 0.6189], ["O", 0.9112, 0.7978, 0.7039], ["Nb", 0.4452, 0.0301, 0.7071], ["O", 0.8331, 0.6511, 0.6184], ["Nb", 0.4637, 0.5909, 0.6853], ["O", 0.6981, 0.2959, 0.964], ["O", 0.0421, 0.7096, 0.9158], ["O", 0.1783, 0.3614, 0.6155], ["O", 0.7151, 0.5415, 0.909], ["O", 0.9833, 0.9772, 0.9642], ["Ta", 0.7134, 0.826, 0.8232], ["O", 0.4489, 0.5843, 0.7722], ["O", 0.1974, 0.1331, 0.7623], ["O", 0.6393, 0.152, 0.7193], ["Ta", 0.3569, 0.5353, 0.9367], ["O", 0.8637, 0.1014, 0.7154], ["O", 0.5643, 0.3164, 0.8667], ["Ta", 0.7439, 0.4054, 0.8847], ["O", 0.1478, 0.8418, 0.965], ["O", 0.7336, 0.0466, 0.9136], ["Nb", 0.2179, 0.2011, 0.9332], ["O", 0.3057, 0.1903, 0.6193], ["O", 0.8355, 0.5547, 0.6634], ["Nb", 0.646, 0.144, 0.9403], ["O", 0.4237, 0.3296, 0.7976], ["O", 0.644, 0.7902, 0.7245], ["O", 0.6975, 0.8371, 0.9604], ["O", 0.8026, 0.9342, 0.6732], ["O", 0.8382, 0.8375, 0.9196], ["O", 0.5686, 0.3608, 0.6708], ["Ta", 0.8206, 0.908, 0.7126], ["O", 0.6288, 0.2654, 0.9136], ["O", 0.1272, 0.9969, 0.9192], ["O", 0.763, 0.2368, 0.8698]]}, "structure_after_r2scan": {"lattice_angstrom": [[9.567, 5.524, 0.0], [-9.567, 5.524, 0.0], [0.0, 0.0, 48.338]], "sites_fractional": [["Ga", 0.0004, 0.5012, 0.5791], ["Ga", 0.1648, 0.8339, 0.5802], ["Ga", 0.9971, 0.9967, 0.5779], ["Ga", 0.167, 0.3384, 0.5779], ["Ga", 0.3355, 0.6732, 0.5808], ["Ga", 0.3314, 0.17, 0.5817], ["Ga", 0.4994, 0.4995, 0.5817], ["Ga", 0.6668, 0.8407, 0.5823], ["Ga", 0.5001, 0.0052, 0.5797], ["Ga", 0.6671, 0.3356, 0.5799], ["Ga", 0.8326, 0.6677, 0.5805], ["Ga", 0.835, 0.1683, 0.5814], ["N", 0.1685, 0.6688, 0.5669], ["N", 0.3306, 0.0031, 0.568], ["N", 0.1641, 0.1676, 0.5671], ["N", 0.3373, 0.5066, 0.5673], ["N", 0.5024, 0.8382, 0.5669], ["N", 0.4979, 0.3331, 0.5671], ["N", 0.6657, 0.6713, 0.5691], ["N", 0.8314, 0.0015, 0.5668], ["N", 0.6701, 0.1702, 0.5676], ["N", 0.8337, 0.5021, 0.5665], ["N", 0.9983, 0.8316, 0.5661], ["N", 0.9983, 0.3343, 0.5668], ["Ga", 0.1674, 0.6671, 0.5267], ["Ga", 0.3328, 0.0006, 0.5272], ["Ga", 0.1669, 0.1666, 0.5266], ["Ga", 0.3351, 0.502, 0.5269], ["Ga", 0.5008, 0.8338, 0.5269], ["Ga", 0.4996, 0.3332, 0.527], ["Ga", 0.6665, 0.6678, 0.5277], ["Ga", 0.8321, 0.9999, 0.5267], ["Ga", 0.6677, 0.1673, 0.5271], ["Ga", 0.8333, 0.5004, 0.5266], ["Ga", 0.9996, 0.8323, 0.5263], ["Ga", 0.999, 0.333, 0.5265], ["N", 0.0, 0.5, 0.5135], ["N", 0.1667, 0.8333, 0.5135], ["N", 0.0, 0.0, 0.5135], ["N", 0.1667, 0.3333, 0.5135], ["N", 0.3333, 0.6667, 0.5135], ["N", 0.3333, 0.1667, 0.5135], ["N", 0.5, 0.5, 0.5135], ["N", 0.6667, 0.8333, 0.5135], ["N", 0.5, 0.0, 0.5135], ["N", 0.6667, 0.3333, 0.5135], ["N", 0.8333, 0.6667, 0.5135], ["N", 0.8333, 0.1667, 0.5135], ["Ga", 0.0, 0.5, 0.473], ["Ga", 0.1667, 0.8333, 0.473], ["Ga", 0.0, 0.0, 0.473], ["Ga", 0.1667, 0.3333, 0.473], ["Ga", 0.3333, 0.6667, 0.473], ["Ga", 0.3333, 0.1667, 0.473], ["Ga", 0.5, 0.5, 0.473], ["Ga", 0.6667, 0.8333, 0.473], ["Ga", 0.5, 0.0, 0.473], ["Ga", 0.6667, 0.3333, 0.473], ["Ga", 0.8333, 0.6667, 0.473], ["Ga", 0.8333, 0.1667, 0.473], ["N", 0.1667, 0.6667, 0.4597], ["N", 0.3333, 1.0, 0.4597], ["N", 0.1667, 0.1667, 0.4597], ["N", 0.3333, 0.5, 0.4597], ["N", 0.5, 0.8333, 0.4597], ["N", 0.5, 0.3333, 0.4597], ["N", 0.6667, 0.6667, 0.4597], ["N", 0.8333, 1.0, 0.4597], ["N", 0.6667, 0.1667, 0.4597], ["N", 0.8333, 0.5, 0.4597], ["N", 0.0, 0.8333, 0.4597], ["N", 1.0, 0.3333, 0.4597], ["Ga", 0.1667, 0.6667, 0.4193], ["Ga", 0.3333, 1.0, 0.4193], ["Ga", 0.1667, 0.1667, 0.4193], ["Ga", 0.3333, 0.5, 0.4193], ["Ga", 0.5, 0.8333, 0.4193], ["Ga", 0.5, 0.3333, 0.4193], ["Ga", 0.6667, 0.6667, 0.4193], ["Ga", 0.8333, 1.0, 0.4193], ["Ga", 0.6667, 0.1667, 0.4193], ["Ga", 0.8333, 0.5, 0.4193], ["Ga", 0.0, 0.8333, 0.4193], ["Ga", 1.0, 0.3333, 0.4193], ["N", 0.0, 0.5, 0.406], ["N", 0.1667, 0.8333, 0.406], ["N", 0.0, 0.0, 0.406], ["N", 0.1667, 0.3333, 0.406], ["N", 0.3333, 0.6667, 0.406], ["N", 0.3333, 0.1667, 0.406], ["N", 0.5, 0.5, 0.406], ["N", 0.6667, 0.8333, 0.406], ["N", 0.5, 0.0, 0.406], ["N", 0.6667, 0.3333, 0.406], ["N", 0.8333, 0.6667, 0.406], ["N", 0.8333, 0.1667, 0.406], ["Ga", 0.0, 0.5, 0.3655], ["Ga", 0.1667, 0.8333, 0.3655], ["Ga", 0.0, 0.0, 0.3655], ["Ga", 0.1667, 0.3333, 0.3655], ["Ga", 0.3333, 0.6667, 0.3655], ["Ga", 0.3333, 0.1667, 0.3655], ["Ga", 0.5, 0.5, 0.3655], ["Ga", 0.6667, 0.8333, 0.3655], ["Ga", 0.5, 0.0, 0.3655], ["Ga", 0.6667, 0.3333, 0.3655], ["Ga", 0.8333, 0.6667, 0.3655], ["Ga", 0.8333, 0.1667, 0.3655], ["N", 0.1667, 0.6667, 0.3523], ["N", 0.3333, 1.0, 0.3523], ["N", 0.1667, 0.1667, 0.3523], ["N", 0.3333, 0.5, 0.3523], ["N", 0.5, 0.8333, 0.3523], ["N", 0.5, 0.3333, 0.3523], ["N", 0.6667, 0.6667, 0.3523], ["N", 0.8333, 1.0, 0.3523], ["N", 0.6667, 0.1667, 0.3523], ["N", 0.8333, 0.5, 0.3523], ["N", 0.0, 0.8333, 0.3523], ["N", 1.0, 0.3333, 0.3523], ["H", 0.3333, 1.0, 0.3312], ["H", 0.1667, 0.1667, 0.3312], ["H", 0.3333, 0.5, 0.3312], ["H", 0.5, 0.8333, 0.3312], ["H", 0.6667, 0.6667, 0.3312], ["H", 0.6667, 0.1667, 0.3312], ["H", 0.8333, 0.5, 0.3312], ["H", 0.0, 0.8333, 0.3312], ["H", 1.0, 0.3333, 0.3312], ["Ga", 0.0012, 0.4991, 0.0004], ["Ga", 0.1659, 0.8318, 0.0021], ["Ga", 0.9982, 0.9953, 0.0022], ["Ga", 0.1729, 0.3345, 0.9986], ["Ga", 0.335, 0.6642, 0.0007], ["Ga", 0.3298, 0.1644, 0.9999], ["Ga", 0.5025, 0.4999, 0.9989], ["Ga", 0.6679, 0.8309, 0.9986], ["Ga", 0.4991, 0.9983, 0.0008], ["Ga", 0.6691, 0.3275, 0.9998], ["Ga", 0.8327, 0.6652, 0.9996], ["Ga", 0.8303, 0.1615, 0.0009], ["N", 0.1684, 0.6653, 0.0135], ["N", 0.3332, 0.9999, 0.0134], ["N", 0.1643, 0.1656, 0.0136], ["N", 0.3368, 0.4979, 0.0137], ["N", 0.5021, 0.8326, 0.0127], ["N", 0.5017, 0.3315, 0.0117], ["N", 0.667, 0.665, 0.013], ["N", 0.8317, 0.9966, 0.0139], ["N", 0.6661, 0.1622, 0.0146], ["N", 0.8333, 0.4983, 0.0126], ["N", 0.9976, 0.8286, 0.0145], ["N", 0.0015, 0.3306, 0.0118], ["Ga", 0.1672, 0.6665, 0.0539], ["Ga", 0.3337, 0.0006, 0.0538], ["Ga", 0.1664, 0.1671, 0.0537], ["Ga", 0.334, 0.4993, 0.0536], ["Ga", 0.501, 0.8334, 0.0533], ["Ga", 0.5004, 0.3336, 0.0529], ["Ga", 0.6666, 0.6667, 0.0533], ["Ga", 0.8325, 0.9992, 0.0538], ["Ga", 0.6666, 0.1661, 0.0542], ["Ga", 0.8332, 0.5001, 0.0533], ["Ga", 0.999, 0.8324, 0.0543], ["Ga", 0.0007, 0.3327, 0.0531], ["N", 0.0, 0.5, 0.067], ["N", 0.1667, 0.8333, 0.067], ["N", 0.0, 0.0, 0.067], ["N", 0.1667, 0.3333, 0.067], ["N", 0.3333, 0.6667, 0.067], ["N", 0.3333, 0.1667, 0.067], ["N", 0.5, 0.5, 0.067], ["N", 0.6667, 0.8333, 0.067], ["N", 0.5, 0.0, 0.067], ["N", 0.6667, 0.3333, 0.067], ["N", 0.8333, 0.6667, 0.067], ["N", 0.8333, 0.1667, 0.067], ["Ga", 0.0, 0.5, 0.1075], ["Ga", 0.1667, 0.8333, 0.1075], ["Ga", 0.0, 0.0, 0.1075], ["Ga", 0.1667, 0.3333, 0.1075], ["Ga", 0.3333, 0.6667, 0.1075], ["Ga", 0.3333, 0.1667, 0.1075], ["Ga", 0.5, 0.5, 0.1075], ["Ga", 0.6667, 0.8333, 0.1075], ["Ga", 0.5, 0.0, 0.1075], ["Ga", 0.6667, 0.3333, 0.1075], ["Ga", 0.8333, 0.6667, 0.1075], ["Ga", 0.8333, 0.1667, 0.1075], ["N", 0.1667, 0.6667, 0.1207], ["N", 0.3333, 1.0, 0.1207], ["N", 0.1667, 0.1667, 0.1207], ["N", 0.3333, 0.5, 0.1207], ["N", 0.5, 0.8333, 0.1207], ["N", 0.5, 0.3333, 0.1207], ["N", 0.6667, 0.6667, 0.1207], ["N", 0.8333, 1.0, 0.1207], ["N", 0.6667, 0.1667, 0.1207], ["N", 0.8333, 0.5, 0.1207], ["N", 0.0, 0.8333, 0.1207], ["N", 1.0, 0.3333, 0.1207], ["Ga", 0.1667, 0.6667, 0.1612], ["Ga", 0.3333, 1.0, 0.1612], ["Ga", 0.1667, 0.1667, 0.1612], ["Ga", 0.3333, 0.5, 0.1612], ["Ga", 0.5, 0.8333, 0.1612], ["Ga", 0.5, 0.3333, 0.1612], ["Ga", 0.6667, 0.6667, 0.1612], ["Ga", 0.8333, 1.0, 0.1612], ["Ga", 0.6667, 0.1667, 0.1612], ["Ga", 0.8333, 0.5, 0.1612], ["Ga", 0.0, 0.8333, 0.1612], ["Ga", 1.0, 0.3333, 0.1612], ["N", 0.0, 0.5, 0.1744], ["N", 0.1667, 0.8333, 0.1744], ["N", 0.0, 0.0, 0.1744], ["N", 0.1667, 0.3333, 0.1744], ["N", 0.3333, 0.6667, 0.1744], ["N", 0.3333, 0.1667, 0.1744], ["N", 0.5, 0.5, 0.1744], ["N", 0.6667, 0.8333, 0.1744], ["N", 0.5, 0.0, 0.1744], ["N", 0.6667, 0.3333, 0.1744], ["N", 0.8333, 0.6667, 0.1744], ["N", 0.8333, 0.1667, 0.1744], ["Ga", 0.0, 0.5, 0.2149], ["Ga", 0.1667, 0.8333, 0.2149], ["Ga", 0.0, 0.0, 0.2149], ["Ga", 0.1667, 0.3333, 0.2149], ["Ga", 0.3333, 0.6667, 0.2149], ["Ga", 0.3333, 0.1667, 0.2149], ["Ga", 0.5, 0.5, 0.2149], ["Ga", 0.6667, 0.8333, 0.2149], ["Ga", 0.5, 0.0, 0.2149], ["Ga", 0.6667, 0.3333, 0.2149], ["Ga", 0.8333, 0.6667, 0.2149], ["Ga", 0.8333, 0.1667, 0.2149], ["N", 0.1667, 0.6667, 0.2282], ["N", 0.3333, 1.0, 0.2282], ["N", 0.1667, 0.1667, 0.2282], ["N", 0.3333, 0.5, 0.2282], ["N", 0.5, 0.8333, 0.2282], ["N", 0.5, 0.3333, 0.2282], ["N", 0.6667, 0.6667, 0.2282], ["N", 0.8333, 1.0, 0.2282], ["N", 0.6667, 0.1667, 0.2282], ["N", 0.8333, 0.5, 0.2282], ["N", 0.0, 0.8333, 0.2282], ["N", 1.0, 0.3333, 0.2282], ["H", 0.3333, 1.0, 0.2493], ["H", 0.1667, 0.1667, 0.2493], ["H", 0.3333, 0.5, 0.2493], ["H", 0.5, 0.8333, 0.2493], ["H", 0.6667, 0.6667, 0.2493], ["H", 0.6667, 0.1667, 0.2493], ["H", 0.8333, 0.5, 0.2493], ["H", 0.0, 0.8333, 0.2493], ["H", 1.0, 0.3333, 0.2493], ["O", 0.5193, 0.6478, 0.9169], ["Ta", 0.2395, 0.6573, 0.7315], ["Nb", 0.4969, 0.8659, 0.6386], ["O", 0.2069, 0.5466, 0.9152], ["Ta", 0.8918, 0.0318, 0.6396], ["O", 0.0273, 0.5849, 0.7263], ["O", 0.2958, 0.162, 0.963], ["O", 0.4829, 0.9713, 0.6714], ["O", 0.8979, 0.9103, 0.7489], ["O", 0.6934, 0.9028, 0.8579], ["O", 0.886, 0.3998, 0.9085], ["O", 0.2753, 0.8188, 0.7103], ["O", 0.3689, 0.0171, 0.7479], ["O", 0.6783, 0.7144, 0.7867], ["O", 0.0718, 0.681, 0.6725], ["O", 0.0056, 0.5102, 0.6175], ["O", 0.6673, 0.8793, 0.6219], ["O", 0.3011, 0.5641, 0.7111], ["Ta", 0.6394, 0.0269, 0.8749], ["O", 0.3365, 0.0187, 0.8031], ["O", 0.3042, 0.3635, 0.9139], ["O", 0.5017, 0.4781, 0.6195], ["O", 0.4891, 0.4653, 0.7161], ["Ta", 0.04, 0.5389, 0.9256], ["Nb", 0.2512, 0.2927, 0.6404], ["O", 0.3427, 0.4269, 0.6681], ["O", 0.2565, 0.0227, 0.8631], ["Nb", 0.5497, 0.343, 0.7132], ["Nb", 0.4318, 0.1203, 0.8837], ["O", 0.6671, 0.3521, 0.6174], ["O", 0.9385, 0.6401, 0.7787], ["Nb", 0.5277, 0.4967, 0.8], ["O", 0.0718, 0.1593, 0.6549], ["O", 0.8293, 0.7344, 0.8349], ["O", 0.9507, 0.171, 0.7676], ["O", 0.343, 0.6451, 0.9637], ["Nb", 0.3537, 0.1369, 0.7715], ["O", 0.4995, 0.0087, 0.9049], ["Ta", 0.6743, 0.6446, 0.9336], ["O", 0.6671, 0.9696, 0.764], ["Nb", 0.537, 0.764, 0.7751], ["O", 0.8282, 0.6704, 0.9607], ["O", 0.7987, 0.1181, 0.9628], ["O", 0.8393, 0.5088, 0.8568], ["Ta", 0.9662, 0.4906, 0.7718], ["O", 0.0143, 0.1461, 0.9261], ["Ta", 0.1892, 0.9472, 0.8282], ["O", 0.0123, 0.5076, 0.9625], ["Ta", 0.9951, 0.6487, 0.636], ["O", 0.86, 0.1566, 0.6193], ["O", 0.5437, 0.5917, 0.8321], ["Ta", 0.8416, 0.997, 0.9386], ["O", 0.3988, 0.1495, 0.701], ["O", 0.0805, 0.7535, 0.8273], ["O", 0.5216, 0.5222, 0.9601], ["O", 0.7021, 0.4957, 0.8046], ["Nb", 0.9825, 0.0329, 0.7785], ["O", 0.9578, 0.9541, 0.6153], ["O", 0.3453, 0.1678, 0.9094], ["O", 0.5112, 0.2861, 0.7505], ["O", 0.5012, 0.0088, 0.6173], ["Nb", 0.8824, 0.5982, 0.8203], ["O", 0.0871, 0.0185, 0.8135], ["Nb", 0.6425, 0.467, 0.6419], ["O", 0.4925, 0.0138, 0.8549], ["O", 0.6287, 0.6148, 0.6676], ["O", 0.5318, 0.8103, 0.8103], ["O", 0.399, 0.7735, 0.7527], ["Ta", 0.9172, 0.6113, 0.6989], ["O", 0.4671, 0.7359, 0.6694], ["O", 0.1262, 0.8077, 0.6174], ["O", 0.7485, 0.4578, 0.7138], ["Ta", 0.7709, 0.1299, 0.7443], ["O", 0.8376, 0.9585, 0.8065], ["O", 0.4993, 0.0094, 0.9623], ["O", 0.8277, 0.3189, 0.7551], ["O", 0.2159, 0.3545, 0.9609], ["O", 0.9392, 0.4552, 0.8093], ["Nb", 0.016, 0.8319, 0.9392], ["O", 0.1534, 0.5473, 0.7656], ["O", 0.3602, 0.7191, 0.6182], ["O", 0.9016, 0.7686, 0.7045], ["Nb", 0.4314, 0.0037, 0.7068], ["O", 0.8295, 0.6439, 0.6188], ["Nb", 0.4792, 0.5959, 0.6872], ["O", 0.6914, 0.2891, 0.9637], ["O", 0.0291, 0.696, 0.9155], ["O", 0.1867, 0.368, 0.6156], ["O", 0.7037, 0.5298, 0.9088], ["O", 0.9768, 0.9705, 0.9643], ["Ta", 0.7052, 0.799, 0.8267], ["O", 0.4285, 0.5602, 0.7766], ["O", 0.1774, 0.1094, 0.7634], ["O", 0.6186, 0.1095, 0.7213], ["Ta", 0.3464, 0.5267, 0.9363], ["O", 0.8471, 0.0717, 0.7164], ["O", 0.5514, 0.2963, 0.8663], ["Ta", 0.7282, 0.3893, 0.8853], ["O", 0.1385, 0.8339, 0.9648], ["O", 0.7258, 0.0351, 0.9142], ["Nb", 0.2108, 0.1917, 0.9328], ["O", 0.3067, 0.1881, 0.6193], ["O", 0.8277, 0.5337, 0.663], ["Nb", 0.6392, 0.1361, 0.9403], ["O", 0.4104, 0.3045, 0.7988], ["O", 0.6272, 0.7567, 0.7177], ["O", 0.6914, 0.8298, 0.9606], ["O", 0.8164, 0.9257, 0.6728], ["O", 0.8303, 0.8283, 0.9197], ["O", 0.5581, 0.3454, 0.6704], ["Ta", 0.8107, 0.8792, 0.7116], ["O", 0.6099, 0.2513, 0.9141], ["O", 0.1161, 0.9864, 0.9191], ["O", 0.7468, 0.2168, 0.8709]]}, "definitions": "The barrier for holes is the channel's valence edge less the insulator's, and that for electrons is the insulator's conduction edge less the channel's. By our own rule, the glass's valence edge passes over one filled level for every 20 anions, which in oxides usually puts it 0.2 to 0.7 eV under the highest, and with nitrogen can put it further. Its conduction edge passes over up to as many empty levels that are spread over fewer than ten atoms.", "run_times": ["r²SCAN and HSE06 on the channel's crystal (4 atoms): 11 s on 16 vCPUs (Intel Xeon).", "melt, quench and vibrations of the glass with PET-MAD, 6 runs (98 atoms): 1,525 to 1,622 s each on 4 vCPUs (AMD EPYC).", "r²SCAN relaxation of the glass in the DFT code, 6 runs (98 atoms): 204 to 607 s each on 16 vCPUs (AMD EPYC, Intel Xeon).", "levels of the glass in the DFT code, once with HSE06 and twice with dielectric-dependent PBE0, 6 runs (98 atoms): 235 to 574 s each on 16 vCPUs (AMD EPYC, Intel Xeon).", "melt and quench of the insulator on the channel with PET-MAD, 10 runs (282 atoms): 754 to 1,486 s each on 16 vCPUs (AMD EPYC, Intel Xeon).", "r²SCAN relaxation of the stack in the DFT code, 10 runs (372 atoms): 344 to 910 s each on 16 vCPUs (AMD EPYC, Intel Xeon)."]}